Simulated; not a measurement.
{"step": "CHOH* → COH* + H*", "face": "δ-Ni₂Si(100)", "about": "Part of a network of reactions for the thermal atomic layer deposition of Ni2Si on itself. The slab was cut from the crystal at rev-vdW-DF2's lattice (a = 5.016, b = 3.715, c = 7.040 Å), and is 6.9 Å thick, with its lowest 44% of atoms held and Ni outermost. In rev-vdW-DF2 it had the lowest surface energy, by only 1 to 3%, of 57 endings of 9 low-index faces that aren't polar, each in its smallest cell, at chemical potentials midway between those of the film's equilibria with its two neighbouring solids. In rev-vdW-DF2's tests of this slab with Cl, CO and an adatom, a finer k-mesh than the energies' moved an energy of adsorption by up to 0.007 eV (0.5%), a wider cell (where the site was the same) by 0.009 eV (0.7%), and more held layers by 0.07 eV (5.0%), where the percentages are of those energies' mean size. The film is taken to be this form of the crystal, though it may grow in another, or be amorphous.", "method": "Plane-wave PAW DFT in our DFT code. rev-vdW-DF2 made the structures and vibrations, from starts that learned potentials proposed, and r²SCAN+rVV10, optB88-vdW and RPBE are single points on those structures. optB88-vdW is close kin to rev-vdW-DF2, so their agreement shows little, and RPBE has no dispersion, so it binds large fragments too weakly. A star marks what is adsorbed. Each fragment is alone in its cell on a clean face, where a film that grows is crowded and rough. Energies are electronic, with no zero-point energy unless they say so. The slab is Ni48Si24, with its lowest 32 atoms held, in a cell of 1.05 nm² by 22.5 Å, with a dipole correction. Its k-mesh is 2×2 shifted for structures and 3×3 for energies, which are extrapolated from a Gaussian smearing of 0.2 eV. Each energy had a search for lower electronic states. rev-vdW-DF2's also tested for a magnet, and the other methods have spin only where it found one. Wavenumbers are with the slab held still, so by the reduced mass the stretch of a bond to one of its atoms is too low, by up to about half where that atom is much the lighter. Reactants and products are each at their lowest found, and apart, from runs that aren't among those timed here. Atoms count as bonded within 1.22 times the sum of their covalent radii plus 0.1 Å, and hollows of different stacking aren't told apart.", "search": "The learned potential PET-MAD began 18 scans and 40 guesses with the bonds half made, and refined the lowest, which it also tried at 24 other places. Another learned potential climbed from 32 copies of the lowest tops. DFT tried 3 of the lowest paths, and a lower one may exist. Moves between sites and conformers are taken to be faster than the step. One calculator jumped between all these structures, which is the likely cause of any warning on its trajectory's energy.", "known_errors": ["Against 15 barriers of small molecules on Ru, Rh, Ir and NiAl, derived from measurements (three are those of functionals that match molecular beams, one of them RPBE), the mean absolute error was 0.41 eV (46% of the mean size) in rev-vdW-DF2, 0.50 (55%) in r²SCAN+rVV10, 0.35 (39%) in optB88-vdW and 0.16 (18%) in RPBE. On average rev-vdW-DF2 put the 7 from the gas 0.56 eV (77%) too low, the 5 splittings on the surface 0.29 eV (31%) too low and the 3 recombinations 0.28 eV (22%) too high. In rev-vdW-DF2, 29 differences between them of over 0.2 eV (0.87 on average) were 58% off, and 86% had the right sign. So rev-vdW-DF2 missed our pass mark (0.2 eV and 25%, with differences under 50% off and 85% right in sign). RPBE met it. Trends between faces are barely tested. No measured case had a halogen, a precursor or a large ligand, or was on Mo or a silicide.", "A random 162 steps were searched again on PET-MAD alone, about three times as hard and from another seed. In rev-vdW-DF2 its top was over 0.1 eV lower (about 14% of a typical barrier) in 24, and that much higher in 11. Only 10 of the lower ones were converged saddles that lead to the products, and those were at most 0.5 eV lower.", "As a test of the program alone, VASP made r²SCAN+rVV10 single points on the same structures for 1099 steps of smaller fragments without spin. Its barriers differed from our DFT code's by a mean 0.004 eV (0.6% of their mean size), and by at most 0.03."], "outcome": "The top is a saddle that was converged on DFT's forces, with a negative curvature along its mode. DFT relaxations from its two sides gave the structures before and after it. Those could stop at 0.05 eV/Å, so either may be a shelf and no true minimum.", "top_above_the_reactants_eV": {"rev-vdW-DF2": 0.7, "r²SCAN+rVV10": 0.61, "optB88-vdW": 0.84, "RPBE": 0.73, "range": "0.23 eV, 32% of their mean size (0.23 eV without RPBE)"}, "reaction_energy_eV": {"rev-vdW-DF2": 0.34, "r²SCAN+rVV10": 0.26, "optB88-vdW": 0.46, "RPBE": 0.36, "range": "0.20 eV, 56% of their mean size (0.20 eV without RPBE)", "signs": "agree"}, "rates": {"about": "By transition-state theory, at kT/h over the highest in free energy of the top and the two sides, with no tunnelling, diffusion or count of equivalent paths. Where two fragments meet, a constant is per site, and is to be multiplied by both coverages. The adsorbate's atoms vibrate harmonically on a rigid slab, with imaginary modes and those under 50 cm⁻¹ raised to that, which understates the entropy of what is loosely bound.", "°C": [200, 300, 400], "forward": {"rev-vdW-DF2_zero_point_change_to_the_top_eV": -0.14, "rev-vdW-DF2_prefactor_over_the_top_at_300_°C_per_s": "1.6e+13", "log10_rate_constant_per_s": {"rev-vdW-DF2": [7.2, 8.3, 9.1], "r²SCAN+rVV10": [8.1, 9.0, 9.7], "optB88-vdW": [5.6, 7.0, 8.0], "RPBE": [6.9, 8.1, 8.9], "range": [2.5, 2.0, 1.7], "range_without_RPBE": [2.5, 2.0, 1.7]}}, "backward": {"rev-vdW-DF2_zero_point_change_to_the_top_eV": 0.01, "rev-vdW-DF2_prefactor_over_the_top_at_300_°C_per_s": "8.6e+12", "log10_rate_constant_per_s": {"rev-vdW-DF2": [9.0, 9.7, 10.2], "r²SCAN+rVV10": [9.0, 9.7, 10.2], "optB88-vdW": [8.8, 9.5, 10.0], "RPBE": [8.9, 9.7, 10.2], "range": [0.2, 0.2, 0.2], "range_without_RPBE": [0.2, 0.2, 0.2]}}}, "in_rev-vdW-DF2": {"apart": {"CHOH*": "C to 1 Ni and 1 Si", "COH*": "C to 2 Ni and 1 Si", "H*": "H to 2 Ni"}, "along_the_path": {"before": {"eV_against_the_top_on_the_structures_mesh": -0.66, "parting_C1–H2_Å": 1.1, "bonded": "C to 2 Ni"}, "top": {"eV_against_the_top_on_the_structures_mesh": 0.0, "parting_C1–H2_Å": 1.64, "bonded": "C to 2 Ni; H to 1 Ni"}, "after": {"eV_against_the_top_on_the_structures_mesh": -0.21, "parting_C1–H2_Å": 2.83, "bonded": "C to 2 Ni; H to 1 Ni and 1 Si"}}, "at_the_top": {"bonds_to_the_slab_Å": {"C1–Ni(s)": [1.81, 1.85], "H2–Ni(s)": [1.5]}, "own_bonds_Å": {"C1–O3": 1.31, "O3–H4": 0.98}, "bader_charge_e": -0.2, "bader_charges_e": {"C1": 0.35, "H2": -0.05, "O3": -1.09, "H4": 0.59}, "work_function_eV": {"clean": 4.95, "with_it": 4.63}, "d_band_centre_of_the_bonded_atoms_when_clean_eV": -1.48, "largest_move_of_a_slab_atom_Å": 0.29, "wavenumbers_cm-1": "584i 35 197 285 368 423 535 561 1184 1319 1924 3519", "structure_Å": "C1 0.00 0.00 1.16; H2 -1.29 -0.89 1.63; O3 0.53 0.07 2.36; H4 1.29 0.68 2.34; Ni(s) 0.49 0.87 -0.40; Ni(s) -1.20 -0.89 0.14"}}, "run_times": ["a search for a fragment's poses with the learned potential PET-MAD (76 atoms): 141 s on 16 vCPUs (AMD EPYC).", "a search for a step's saddles with the learned potential PET-MAD (76 atoms): 644 s on 16 vCPUs (AMD EPYC).", "rev-vdW-DF2 search for a saddle and its ends in our DFT code, with the learned potential PET-MAD choosing the steps (76 atoms): 669 s on 16 vCPUs (AMD EPYC).", "rev-vdW-DF2 relaxation of a slab in our DFT code (72 atoms): 23 s on 16 vCPUs (AMD EPYC).", "rev-vdW-DF2 single point on a slab in our DFT code, with a search for lower electronic states, 3 runs (72 to 76 atoms): 21 to 356 s each on 16 vCPUs (AMD EPYC).", "r²SCAN+rVV10 single point on a slab in our DFT code, with a search for lower electronic states, 2 runs (72 to 76 atoms): 89 to 118 s each on 16 vCPUs (AMD EPYC).", "optB88-vdW single point on a slab in our DFT code, with a search for lower electronic states, 2 runs (72 to 76 atoms): 32 to 39 s each on 16 vCPUs (AMD EPYC).", "RPBE single point on a slab in our DFT code, with a search for lower electronic states, 2 runs (72 to 76 atoms): 26 to 45 s each on 16 vCPUs (AMD EPYC).", "searches for saddles and their ends with a learned potential, and not DFT (76 atoms): 20 s on one shared H100.", "rev-vdW-DF2 force constants of an adsorbate by finite differences in our DFT code (76 atoms): 216 s on 16 vCPUs (AMD EPYC)."]}